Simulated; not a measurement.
{"formula": "NaIr(SO4)2", "space_group": "C2/m", "property": "effective masses", "method": {"name": "r²SCAN without spin–orbit coupling or phonons, as the bare bands' conductivity masses, averaged over each edge's carriers at 300 K", "program": "The DFT code and BoltzTraP2 26.3.1"}, "notes": ["A carrier's mass is the harmonic mean over directions.", "The distance to the next band is the least at one k-point, among the states within 0.1 eV of the edge.", "Spin–orbit coupling on its heavy atoms can change the masses markedly.", "Values are capped at 50 mₑ. A heavier mass is only rough, and the interpolation's noise can make it far too light.", "Coordinates of k are in the reciprocal axes of the conventional cell.", "The remaining notes are on the crystal's structure and ground state.", "In our tests on compounds of Rh, Ir, Pd, Pt or Au with oxygen or a halogen, the gap in r²SCAN was typically 30 to 50% narrower than HSE06's, which may itself be too wide."], "caution": "Some of these results are doubtful; see the notes after them.", "structure": {"cell": {"a": 7.971, "b": 5.18, "c": 7.118, "beta": 91.95}, "sites": [["Na", "2a", 0, 0, 0], ["Ir", "2c", 0, 0, 0.5], ["S", "4i", 0.3615, 0, 0.7176], ["O", "4i", 0.2541, 0, 0.5435], ["O", "4i", 0.2769, 0, 0.8925], ["O", "8j", 0.0263, 0.2652, 0.2878]], "relaxed_in": "r²SCAN", "starting_structure": "a calculated one, made by putting other elements into a structure from the Materials Project or the Crystallography Open Database and relaxing it with the learned potential PET-OMat"}, "values": {"electron_mass_mₑ": 1.9, "electron_masses_by_direction_mₑ": {"along b": 0.66, "at 3° from a": 19, "at 3° from the normal to the ab plane": "over 50"}, "electron_density_of_states_mass_mₑ": 9.4, "effective_density_of_conduction_states_at_300_K_per_cm3": 7.2e+20, "conduction_bottom_at": "zone-boundary point k = (0.5, 0.5, −0.5)", "distance_to_the_next_conduction_band_eV": 0.51, "hole_mass_mₑ": 3.6, "hole_masses_by_direction_mₑ": {"along b": 1.2, "at 2° from c": 50, "at 2° from the normal to the bc plane": "over 50"}, "hole_density_of_states_mass_mₑ": 12, "effective_density_of_valence_states_at_300_K_per_cm3": 1.1e+21, "valence_top_at": "zone-boundary point k = (0.5, 0.5, −0.5)", "distance_to_the_next_valence_band_eV": 0.22}, "ground_state": {"method": "r²SCAN", "program": "dft", "energy_above_hull_meV_per_atom": 0, "magnetic_order": "none"}, "notes_on_the_results": {"notes": ["Electrons, whose edge lies at the zone-boundary point k = (0.5, 0.5, −0.5): 0.66 mₑ along b, 19.1 at 3° from a and 190 at 3° from the normal to the ab plane, with a harmonic mean of 1.91. Their density-of-states mass, with all bands and valleys, is 9.36 mₑ. At the edge's own wavevector, the next band lies 0.78 eV higher. Among the states within 0.1 eV of the edge, that vertical distance falls to about 0.51 eV.", "Holes, whose edge lies at the zone-boundary point k = (0.5, 0.5, −0.5): 1.22 mₑ along b, 49.6 at 2° from c and 350 at 2° from the normal to the bc plane, with a harmonic mean of 3.57. Their density-of-states mass, with all bands and valleys, is 12.2 mₑ. At the edge's own wavevector, the next band lies 0.45 eV lower. Among the states within 0.1 eV of the edge, that vertical distance falls to about 0.22 eV."], "on_the_method": {"known_error": "We have no test on bands as narrow as its holes', whose masses depend strongly on the functional, and whose real carriers often hop as small polarons."}}, "run_times": {"this_property": ["r²SCAN single point with band energies, 2 runs (12 atoms, 60 k-points): 11 s (bands at 1 k-point) and 22 s (bands at 105 k-points) on 4 vCPUs (Intel Xeon).", "r²SCAN single point with band energies, 4 runs (12 atoms, 60 k-points): from 9 s (bands at 270 k-points) to 14 s (bands at 320 k-points) on 16 vCPUs (Intel Xeon), summing to 48 s.", "BoltzTraP2, band interpolation and Boltzmann transport (12 atoms, 4 bands, 635 irreducible k-points): 12 s on 4 vCPUs (AMD EPYC).", "Together these used 16 vCPU-minutes."]}}